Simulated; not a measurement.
{"formula": "Mg5SeS4", "space_group": "I4/mmm", "property": "point defect", "of": {"defect": "interstitial Mg"}, "method": {"name": "r²SCAN supercell at one k-point, searched from several starting structures in PBEsol, corrected for its size, and set against HSE06's band edges", "program": "VASP 6.6.1, with our DFT code for the band edges and the permittivity, and pydefect 0.10.1 for the correction", "known_error": "This sort of defect wasn't checked systematically, but donors' levels deeper than 0.1 eV were 0.4 eV from measured ones on average, and anion vacancies' 0.6 eV; formation energies were 0.5 eV off for Schottky and Frenkel pairs, nearly all in halides, and a like calculation of neutral oxygen vacancies was 0.8 eV off."}, "notes": ["Charges from +2 to 0 were calculated, in a supercell of 90 atoms whose images lie 11.2 Å apart. There, at one mean-value k-point, away from Γ, VASP relaxed eight defect structures with PBEsol, and then, with r²SCAN, the best at each charge that the defect held. A relaxation stops, often at its first step in the second functional, once it is predicted to gain under 4 meV more in the first or 8 meV in the second, and that gain is counted. One that runs out of steps may have up to 50 meV left. The size correction (after Kumagai and Oba) uses a static permittivity of 15.5 to 15.9 by axis.", "Aligned by the mean electrostatic potential, HSE06's valence-band top lies 0.40 eV below r²SCAN's, and its conduction-band bottom 0.07 eV below r²SCAN's, whose gap is 3.19 eV with the supercell's settings. Unless it is said below, a deep level stays put while those edges move, so its depth changes by that edge's shift.", "Only its likeliest places were calculated, so a lower one may have been missed. Only the nearest neighbours are listed, so longer bonds may be left out. HSE06 often makes so wide a gap too narrow, by a few tenths of an eV or, in the widest, by over 2 eV, so levels may lie further from one edge or both than is given, and one just inside the true gap may be missed. The edges' error also passes into the formation energies of charged states, and of those with a shallow or localised carrier.", "The remaining notes are on the crystal's structure and ground state.", "The gap in r²SCAN is typically 20 to 30% too narrow, by our tests."], "caution": "Some of these results are doubtful; see the notes after them.", "structure": {"cell": {"a": 3.722, "c": 26.274}, "sites": [["Mg", "2a", 0, 0, 0], ["Mg", "4e", 0, 0, 0.2003], ["Mg", "4e", 0, 0, 0.3964], ["Se", "2b", 0, 0, 0.5], ["S", "4e", 0, 0, 0.1018], ["S", "4e", 0, 0, 0.2989]], "relaxed_in": "r²SCAN", "starting_structure": "a calculated one from the Alexandria database"}, "values": {"host_band_gap_eV": 3.51, "stable_charges": [2, 1], "further_charges_may_be_stable": true, "transition_levels": [{"charges": "+2/+1", "above_valence_band_eV": null, "below_conduction_band_eV": null}], "formation_energy_with_fermi_level_at_valence_band_top_eV": {"+2": -1.85, "+1": null}, "formation_energy_with_fermi_level_in_mid_gap_eV": 1.66, "growth_for_these_energies": {"favours_the_defect": "most", "chemical_potentials_from_elements_at_0_K_eV": {"Mg": 0.0}, "in_equilibrium_with": ["the phases into which the crystal would decompose, in its place", "elemental Mg"]}, "opposite_growth": {"chemical_potentials_from_elements_at_0_K_eV": {"Mg": -2.91}, "in_equilibrium_with": ["the phases into which the crystal would decompose, in its place", "solid MgSe from the Materials Project", "solid MgSe₂ from the Materials Project"], "adds_to_formation_energy_eV": 2.91}, "unpaired_electrons": {"+2": 0, "+1": 1}}, "ground_state": {"method": "r²SCAN", "program": "our DFT code", "energy_above_hull_meV_per_atom": 13, "magnetic_order": "none"}, "notes_on_the_results": {"notes": ["It isn't known whether the defect can turn negative.", "At a charge of +2, it has 2 S at 2.29 Å, 2 Se at 2.41 Å and 2 Mg at 2.75 Å. At a charge of +1 the defect has the localised electron. It is shared by two Mg, which close from 2.76 to 2.59 Å and hold 27% and 16% of its orbital.", "These energies put the crystal 13 meV per atom above its competing phases of other formulas, which is within the functional's error, so it is taken as level with them, which narrows the chemical potentials' range or fixes them.", "The following capture's numbers are only for information, and aren't settled, since the energy of one of its two charges isn't. At a charge of +1 the defect can capture a hole from the valence-band top, which frees 2.68 eV. The atoms then move, by 4.5 amu^½ Å in mass-weighted distance, and give 0.92 eV to phonons, so the emission peaks at 1.75 eV. Of that relaxation, 0.21 eV is the correction for the cell's size, mostly for the ions' polarisation beyond it. The motion and its forces are only those within the cell. By the forces that set off that motion, the phonons' mean energy is 35 meV, and so the Huang–Rhys factor is 26. That makes the band 0.42 eV wide at half its height in the cold, and 0.55 eV at 300 K. The two states' parabolas cross 0.83 eV up, which is the classical barrier to capture without light. Any error in HSE06's gap passes into these energies.", "These further numbers aren't settled. A state at a charge of 0 isn't counted, since this method can't put a further, loosely held electron on the same footing as the trapped first one. If it is counted, then by r²SCAN's own states, at +2, +1 and 0, without the trapped one, (+1/0) lies 0.18 eV inside the conduction band. A carrier in a wide orbital is counted from its band edge there, and moves with it from r²SCAN to HSE06. The energy of so spread an electron depends on the cell. At its one k-point, the perfect crystal's lowest empty level lies 0.48 eV above the conduction-band bottom.", "At a charge of +1 the electron is loosely trapped. In our tests such ones came out up to 1.1 eV deeper than in HSE06, so that charge's energy and levels aren't settled. Whether a charge more negative than +1 is stable isn't known, since that turns on an energy that this method can't give.", "These numbers aren't settled, and are only for information. With the Fermi level at the valence-band top, the formation energy came out at 0.83 eV at a charge of +1 and 4.32 eV or less at 0. A bound isn't a run's energy, but that of the next charge with a weakly bound carrier added. A localised carrier's energy is from an orbital of the distorted cell without it, and moves with its band edge from r²SCAN to HSE06. Counted from the valence-band top, the runs put the level (+2/+1) at 2.67 eV.", "With the Fermi level less than 0.92 eV above the valence-band top its energy is below zero, so it would form until it had pushed the Fermi level back."]}, "run_times": {"this_property": ["Our DFT code, r²SCAN single point (10 atoms, 49 k-points): 6 s on 4 vCPUs (AMD EPYC).", "Our DFT code, HSE06 single point with band energies (10 atoms, 25 k-points, bands at 4 k-points): 22 s on 16 vCPUs (AMD EPYC).", "Our DFT code, r²SCAN single point with band energies (10 atoms, 144 k-points, bands at 4 k-points): 6 s on 4 vCPUs (AMD EPYC).", "Our DFT code, r²SCAN DFPT Γ-point phonons, permittivity and Born charges with their ground state (10 atoms, 49 k-points, further k-points of its own for the field's response): 23 s on 16 vCPUs (Intel Xeon).", "pydefect, finite-size charge corrections, 12 runs: 2 to 8 s each on 4 vCPUs (AMD EPYC), summing to 46 s.", "Its runs, timed or not, include those on the perfect crystal, and any on an element, but not those behind its hull of competing phases."]}}